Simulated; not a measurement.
{"formula": "Al(OH)3", "space_group": "P2_12_12_1", "property": "band gap under pressure", "method": {"name": "r²SCAN, from cells of slightly less and more volume with the shape and atoms relaxed, at 0 K", "program": "dft", "known_error": "In our tests of r²SCAN on nine mostly stiff crystals without moments, the gap's dE/d ln V was on average 1.0 eV from the measured one and its dE/dP 7 meV per GPa, though a soft crystal's error per GPa can be many times that."}, "notes": ["The remaining notes are on the crystal's structure and ground state.", "The gap in r²SCAN is typically 20 to 30% too narrow, by our tests."], "values": {"gap_slope_with_pressure_meV_per_GPa": 75.6, "gap_slope_with_log_volume_eV": -7.52, "least_direct_gap_slope_with_log_volume_eV": -7.78, "hydrostatic_bulk_modulus_GPa": 99.5}, "measured": ["Measured on Al(OH)3 (phase not stated): bulk modulus 49 GPa."], "structure": {"cell": {"a": 5.055, "b": 5.12, "c": 7.238}, "sites": [["Al", "4a", 0.2477, -0.0002, 0.4995], ["O", "4a", 0.07, 0.3163, 0.4373], ["O", "4a", 0.0826, 0.3194, 0.0569], ["O", "4a", 0.1352, 0.0357, 0.75], ["H", "4a", 0.0362, 0.1987, 0.7531], ["H", "4a", 0.0779, 0.3294, 0.3017], ["H", "4a", 0.2112, 0.4556, 0.0222]], "relaxed_in": "r²SCAN", "starting_structure": "a calculated one from the Materials Project"}, "ground_state": {"method": "r²SCAN", "program": "dft", "energy_above_hull_meV_per_atom": 0, "band_gap_eV": 6.7, "magnetic_order": "none"}, "notes_on_the_results": {"notes": ["With 2% less and more volume (steps of 0.02 in ln V), and the shape and atoms relaxed, the pressure changes by +2.08 and −1.90 GPa, which is a bulk modulus of 99.5 GPa. Each 1% of volume changes a by 0.38%, b by 0.31% and c by 0.31%.", "The r²SCAN gap changes by +152 meV when squeezed and by −149 meV when stretched, so dE/d ln V is −7.52 eV and dE/dP is 75.6 meV per GPa.", "The least direct gap changes by +153 meV when squeezed and by −158 meV when stretched, so its dE/d ln V is −7.78 eV and its dE/dP is 78.1 meV per GPa."]}, "run_times": {"this_property": ["r²SCAN relaxation in a fixed cell, 6 runs (28 atoms, 192 k-points): from 12 s (2 steps) to 32 s (3 steps) on 16 vCPUs, summing to 2.2 min.", "r²SCAN single point with band energies, 3 runs (28 atoms, 72 k-points, bands at 43 k-points): 9 to 10 s each on 16 vCPUs (AMD EPYC), summing to 28 s.", "Together these used 43 vCPU-minutes."]}}